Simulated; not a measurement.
{"series": "Knocking Ru, kicked with any ligands of its own, off bare Ru(10-10), along the normal, after a modification (added O)", "what_changes": "the coverage, and with it the site", "about": "These values are gathered from the members' own records, and the series may have further members that aren't given here. A pair of members is compared in the methods that have both. The methods disagree on it if two put it in opposite orders, each by more than any stated margin, and it's otherwise too close to tell if one is within that margin. Signs are counted likewise. A percentage is null where the mean size is within the margin. Agreement between methods doesn't show that they're right.", "quantities": [{"quantity": "the least kick that takes it off, in eV", "methods_and_checks": ["Molecular dynamics in r²SCAN in VASP, on few k-points, with each threshold found to within 3%. Where surfaces are compared, each has one site, chosen for its few bonds to the host, and beside a foreign atom if any is. It needn't be the easiest site. A group's atoms all get the same velocity, and the threshold for a recoil of just one of them could be quite different. A sample was searched again in other functionals. Three thresholds in r²SCAN were checked against electron-beam damage. A threshold's largest part is the energy to free an atom, which was checked by 24 elements' cohesive energies, without zero-point or spin–orbit terms. In r²SCAN those are a mean of 0.36 eV (6%) off, and the differences between elements 0.51 eV (25%), of which 94% have the right sign. The three thresholds meet the marks that were set beforehand, but those differences miss theirs, of 20%, so a comparison between elemental solids is rough."], "members": [{"member": "none: Ru from atom 56, with 8 bonds to Ru", "note": "Its own record lists doubts.", "r²SCAN": 7.97}, {"member": "1 in the cell, or 1.1 per nm²: Ru from atom 56, with 9 bonds to O and Ru", "note": "The search was stopped unfinished, for want of computing time. A kick of 9.519 eV took the Ru off, as Ru. One of 8.928 eV didn't. It probably has to squeeze past another atom. Its own record lists doubts."}, {"member": "2 in the cell, or 2.2 per nm²: Ru from atom 57, with 9 bonds to O and Ru", "note": "It probably has to squeeze past another atom. Its own record lists doubts.", "r²SCAN": 8.92}, {"member": "4 in the cell, or 4.4 per nm²: Ru from atom 36, with 9 bonds to O and Ru", "note": "It probably has to squeeze past another atom.", "r²SCAN": 8.54}, {"member": "6 in the cell, or 6.5 per nm²: Ru from atom 57, with 10 bonds to O and Ru", "note": "It probably has to squeeze past another atom. After a weaker kick it comes back while moving fast sideways, and might then bounce off.", "r²SCAN": 10.9}, {"member": "8 in the cell, or 8.7 per nm²: Ru from atom 56, with 10 bonds to O and Ru", "note": "It probably has to squeeze past another atom.", "r²SCAN": 11.0}, {"member": "12 in the cell, or 13.1 per nm²: Ru from atom 27, with 11 bonds to O and Ru", "note": "It probably has to squeeze past another atom.", "r²SCAN": 10.3}, {"member": "16 in the cell, or 17.4 per nm²: Ru from atom 36, with 11 bonds to O and Ru", "note": "The search was stopped unfinished, for want of computing time. A kick of 13.51 eV took the Ru off, as RuO₂. The threshold may be much lower."}, {"member": "24 in the cell, or 26.2 per nm²: Ru from atom 36, with 9 bonds to O and Ru", "note": "The search was stopped unfinished, for want of computing time. A kick of 12.13 eV took the Ru off, as Ru. One of 10.84 eV didn't."}]}, {"quantity": "the frozen removal energy, in eV", "methods_and_checks": ["In VASP, on few k-points. The energy to take the kicked atoms far away with every atom frozen, theirs and the slab's, as single points on the r²SCAN structure. The slab and the free atoms are each neutral, and each the lowest that a few starting spins led to. The other methods start from r²SCAN's electronic states, and only rVV10 has long-range dispersion. Nothing relaxes, so it's more than a desorption energy. It can't be measured."], "members": [{"member": "none: Ru from atom 56, with 8 bonds to Ru", "note": "Its own record lists doubts.", "r²SCAN": 7.68, "r²SCAN+rVV10": 8.08, "PBEsol": 9.28, "RPBE": 7.13}, {"member": "1 in the cell, or 1.1 per nm²: Ru from atom 56, with 9 bonds to O and Ru", "note": "Its own record lists doubts.", "r²SCAN": 8.03, "r²SCAN+rVV10": 8.44, "PBEsol": 9.69, "RPBE": 7.34}, {"member": "2 in the cell, or 2.2 per nm²: Ru from atom 57, with 9 bonds to O and Ru", "note": "Its own record lists doubts.", "r²SCAN": 7.84, "r²SCAN+rVV10": 8.25, "PBEsol": 9.59, "RPBE": 7.25}, {"member": "4 in the cell, or 4.4 per nm²: Ru from atom 36, with 9 bonds to O and Ru", "r²SCAN": 8.12, "r²SCAN+rVV10": 8.53, "PBEsol": 9.78, "RPBE": 7.42}, {"member": "6 in the cell, or 6.5 per nm²: Ru from atom 57, with 10 bonds to O and Ru", "r²SCAN": 8.45, "r²SCAN+rVV10": 8.87, "PBEsol": 10.13, "RPBE": 7.63}, {"member": "8 in the cell, or 8.7 per nm²: Ru from atom 56, with 10 bonds to O and Ru", "r²SCAN": 8.52, "r²SCAN+rVV10": 8.94, "PBEsol": 10.2, "RPBE": 7.65}, {"member": "12 in the cell, or 13.1 per nm²: Ru from atom 27, with 11 bonds to O and Ru", "r²SCAN": 9.01, "r²SCAN+rVV10": 9.44, "PBEsol": 10.57, "RPBE": 7.91}, {"member": "16 in the cell, or 17.4 per nm²: Ru from atom 36, with 11 bonds to O and Ru", "r²SCAN": 10.52, "r²SCAN+rVV10": 10.87, "PBEsol": 11.87, "RPBE": 9.25}, {"member": "24 in the cell, or 26.2 per nm²: Ru from atom 36, with 9 bonds to O and Ru", "r²SCAN": 9.48, "r²SCAN+rVV10": 9.81, "PBEsol": 10.86, "RPBE": 8.27}], "agreement": {"margin": 0.1, "all methods": {"on_each_member's_sign": {"agree": 9, "disagree": 0}, "on_each_pair's_order": {"agree": 33, "disagree": 0, "too_close_to_tell": 3}}, "r²SCAN+rVV10 against r²SCAN": {"on_each_member's_sign": {"agree": 9, "disagree": 0}, "on_each_pair's_order": {"agree": 34, "disagree": 0, "too_close_to_tell": 2}, "mean_difference": 0.398, "mean_absolute_difference_as_percent_of_the_mean_size": 4.6, "mean_absolute_difference_in_changes_between_members_as_percent_of_their_mean_size": 3.5}, "PBEsol against r²SCAN": {"on_each_member's_sign": {"agree": 9, "disagree": 0}, "on_each_pair's_order": {"agree": 33, "disagree": 0, "too_close_to_tell": 3}, "mean_difference": 1.59, "mean_absolute_difference_as_percent_of_the_mean_size": 18.4, "mean_absolute_difference_in_changes_between_members_as_percent_of_their_mean_size": 15.0}, "RPBE against r²SCAN": {"on_each_member's_sign": {"agree": 9, "disagree": 0}, "on_each_pair's_order": {"agree": 33, "disagree": 0, "too_close_to_tell": 3}, "mean_difference": -0.867, "mean_absolute_difference_as_percent_of_the_mean_size": 10.0, "mean_absolute_difference_in_changes_between_members_as_percent_of_their_mean_size": 30.7}}}]}